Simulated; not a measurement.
{"formula": "CsAcCoO4", "space_group": "P2_1/m", "property": "altermagnetism and spin splitting", "method": {"name": "r²SCAN+U (U = 2.3 eV on Co)", "program": "dft", "known_error": "Its classing of a given order agreed with a second analysis for all 137 antiferromagnets in our tests, so it is as sure as the calculated order and structure."}, "notes": ["These values belong to the calculated collinear order, which may well not be the real one, and another order would have others.", "In the calculated order, spins are opposed in half of the Co–Co pairs at 4.72 Å and in half at 5.32 Å. The real crystal's pattern can be another.", "The values leave out spin–orbit coupling.", "The remaining notes are on the crystal's structure and ground state.", "In our tests on oxides, the gap in r²SCAN with a U missed measured ones by 0.5 eV on average, and was about as often too wide as too narrow.", "r²SCAN+U can choose the wrong magnetic order, or give one to a crystal that really has none."], "values": {"is_altermagnet": false, "largest_spin_moment_within_a_sphere_μB": 2.93}, "structure": {"cell": {"a": 6.199, "b": 5.858, "c": 8.138, "beta": 106.1}, "sites": [["Cs", "2e", 0.2219, 0.25, 0.4328], ["Co", "2e", 0.728, 0.25, 0.8322], ["Ac", "2e", 0.2655, 0.25, 0.9435], ["O", "2e", 0.9105, 0.25, 0.6982], ["O", "2e", 0.9112, 0.25, 0.0465], ["O", "4f", 0.4602, 0.5126, 0.1821]], "relaxed_in": "r²SCAN+U (U = 2.3 eV on Co)", "starting_structure": "a calculated one from the Alexandria database"}, "ground_state": {"method": "r²SCAN+U", "program": "dft", "energy_above_hull_meV_per_atom": 74, "magnetic_order": "antiferromagnetic"}, "notes_on_the_results": {"notes": ["It isn't an altermagnet, since a translation takes one spin's atoms to the other's, which makes the two spins' bands the same at every k-point. None of the orders that were searched is one."]}}